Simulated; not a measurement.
{"subject": "Diffusion of Mg along the Σ7 (321)[-111] symmetric tilt boundary of Ir (fcc)", "series": ["Solutes and the host's own atoms diffusing along the Σ7 (321)[-111] symmetric tilt boundary of Ir (fcc), in which the moving element changes", "Diffusion of Mg along grain boundaries of Ir (fcc), in which the boundary changes", "Diffusion of Mg along the Σ7 (321)[-111] symmetric tilt boundary of metals, in which the host changes"], "method": "Plane-wave PAW r²SCAN, at a cutoff of 570 eV, with no spin–orbit coupling, zero-point energy, tunnelling or entropy. The periodic cell has 144 sites and one defect, 8.6 Å from its images. Its size is fixed, as are the atoms at its second boundary, 12.6 Å away. The perfect crystal's cell has 108 sites, and meshes that are about as dense. A learned potential proposed the defect's forms and the hops between them, some of several atoms at once, within about 4.5 Å of the boundary. An optimiser of ours then relaxed on r²SCAN's forces the forms that might be lowest, and the forms and saddles of the lowest routes, aiming at 0.03 eV/Å, on 5 k-points and with a Gaussian smearing of 0.25 eV. Those runs had no spin. It passed by those of the host's hops that the potential, corrected by the case's DFT results, put about 0.3 eV or more under their route's top. Hops in which atoms pass from site to site in a ring round the cell were left out. Each relaxed hop was traced from end to end, in steps that move no atom by more than about 1 Å, so a short one may have no points but its ends and its top. No frequencies were calculated. Each energy is a single point on 29 k-points, with a search for lower electronic states, extrapolated from a smearing of 0.15 eV. There the program solves a few k-points and interpolates to the rest, and the search's trials take a coarser mesh. The other methods are such single points on r²SCAN's deciding structures, on 29 k-points, scaled to their own volume of Ir: PBEsol (330 eV, lengths × 0.9959) and RPBE (330 eV, lengths × 1.011). Lengths, charges and moments are r²SCAN's. A route is a chain of hops that carries Mg on without end, at least partly along the named direction, and its migration barrier is its highest point over that defect's lowest form. A guest and its vacancy or extra atom travel together, within about half the cell's width, so routes on which they part are left out. Each activation energy counts from the lowest state in its own cell, so where the boundary binds the mover it can have a higher one than the crystal and still carry more. An activation energy adds the cost of forming that defect from the lowest state of Mg in the same cell, with the host's atoms taken from or given to the perfect crystal.", "known_errors": "In random cases without a gap, a second search, twice as hard and on another potential, changed the easiest direction's value by 0.03 eV on average (2% of the mean value), and by over 0.1 eV in 4 of 32, and the other direction's by 0.02 eV on average (1% of the mean value), and by over 0.1 eV in 3 of 32. In tests, mostly of metals' grain boundaries, a new search in a cell of about twice the area changed the easiest direction's value by 0.15 eV on average (8% of the mean value), and by over 0.1 eV in 7 of 12, and the other direction's by 0.13 eV on average (6% of the mean value), and by over 0.1 eV in 3 of 11. One ordered boundary or interface at 0 K isn't a real one, which is more disordered and has many routes.", "lab_check": "This sort missed its lab check, of activation energies in metals. Differences between guests in one metal were off by 0.41 eV, or 148% of their measured size. Differences between metals' self-diffusion were off by 0.50 eV, or 54% of their measured size. Most guests' measurements are of the triple product, which includes segregation, and were compared with the route's top over the guest in the perfect crystal. The median of three of our higher-energy boundaries stood for a polycrystal. Each was taken in its easiest direction, though a real polycrystal needs the harder ones too.", "clean_boundary": {"method": "r²SCAN", "crystal": "fcc", "sigma": 7, "disorientation_deg": 38.21, "energy_J_m2": 1.521, "excess_volume_A": 0.28, "work_of_separation_J_m2": 4.77, "roomiest_hole_radius_A": 2.17, "roomiest_hole_radius_in_the_bulk_A": 1.92, "repeat_in_coincidence_cells": 1, "found_by": "A search of 1,725 trials on interatomic potentials, ranked by the learned PET-MAD, varied the grains' slide, the boundary's number of atoms and its repeat, at the crystal's composition. r²SCAN relaxed the lowest candidates, and this is the lowest of those that ended soundly, or the simplest that ties with it."}, "in_the_perfect_crystal": [{"defect": "Mg on a site", "searched": {"PET-MAD": {"starts": 5, "forms": 1}, "r²SCAN": {"forms": 1}}, "forms": [{"form": "A", "Mg": {"neighbours_A": {"Ir": [2.73, 2.73, 2.73, 2.73, 2.73, 2.73, 2.73, 2.73, 2.73, 2.73, 2.73, 2.73]}, "next_atom_beyond_those_A": 3.82, "Voronoi_volume_A3": 14.4, "from_the_nearest_Ir_site_A": 0.0, "Bader_charge_e": 1.64}, "over_the_lowest_form_eV": {"r²SCAN": 0.0}}], "lowest_form_over_the_lowest_state_of_Mg_here_eV": {"r²SCAN": 0.0, "PBEsol": 0.0, "RPBE": 0.0}}, {"defect": "Mg in place of Ir, with one Ir vacancy", "searched": {"PET-MAD": {"starts": 20, "forms": 5, "paths": 14}, "r²SCAN": {"forms": 4, "paths": 2, "further_tops_looked_at": 1}}, "forms": [{"form": "A", "Mg": {"neighbours_A": {"Ir": [2.72, 2.72, 2.72, 2.72, 2.73, 2.73, 2.75, 2.75, 2.75, 2.75, 2.75, 2.79]}, "next_atom_beyond_those_A": 3.79, "Voronoi_volume_A3": 14.5, "from_the_nearest_Ir_site_A": 0.04, "Bader_charge_e": 1.65}, "emptiest_Ir_site_before_it_was_emptied": {"neighbours_A": {"Ir": [2.72, 2.72, 2.72, 2.72, 2.72, 2.72, 2.72, 2.72, 2.72, 2.72, 2.72, 2.72]}, "next_atom_beyond_those_A": 3.84, "Voronoi_volume_A3": 14.2}, "nearest_atom_to_that_site_now_A": 2.64, "Mg_to_that_A": 5.39, "over_the_lowest_form_eV": {"r²SCAN": 0.0}}, {"form": "B", "Mg": {"neighbours_A": {"Ir": [2.73, 2.73, 2.73, 2.73, 2.73, 2.73, 2.73, 2.73, 2.73, 2.73, 2.73, 2.73]}, "next_atom_beyond_those_A": 3.82, "Voronoi_volume_A3": 14.4, "from_the_nearest_Ir_site_A": 0.01, "Bader_charge_e": 1.64}, "emptiest_Ir_site_before_it_was_emptied": {"neighbours_A": {"Ir": [2.72, 2.72, 2.72, 2.72, 2.72, 2.72, 2.72, 2.72, 2.72, 2.72, 2.72, 2.72]}, "next_atom_beyond_those_A": 3.84, "Voronoi_volume_A3": 14.2}, "nearest_atom_to_that_site_now_A": 2.67, "Mg_to_that_A": 7.19, "over_the_lowest_form_eV": {"r²SCAN": 0.03}}, {"form": "C", "Mg": {"neighbours_A": {"Ir": [2.72, 2.72, 2.73, 2.73, 2.73, 2.73, 2.73, 2.73, 2.73, 2.73, 2.75, 2.75]}, "next_atom_beyond_those_A": 3.82, "Voronoi_volume_A3": 14.4, "from_the_nearest_Ir_site_A": 0.01, "Bader_charge_e": 1.64}, "emptiest_Ir_site_before_it_was_emptied": {"neighbours_A": {"Ir": [2.72, 2.72, 2.72, 2.72, 2.72, 2.72, 2.72, 2.72, 2.72, 2.72, 2.72, 2.72]}, "next_atom_beyond_those_A": 3.84, "Voronoi_volume_A3": 14.2}, "nearest_atom_to_that_site_now_A": 2.67, "Mg_to_that_A": 4.7, "over_the_lowest_form_eV": {"r²SCAN": 0.13}}, {"form": "D", "Mg": {"neighbours_A": {"Ir": [2.68, 2.68, 2.68, 2.68, 2.72, 2.72, 2.8, 2.8, 2.8, 2.8, 2.87]}, "next_atom_beyond_those_A": 3.67, "Voronoi_volume_A3": 16.0, "from_the_nearest_Ir_site_A": 0.16, "Bader_charge_e": 1.64}, "emptiest_Ir_site_before_it_was_emptied": {"neighbours_A": {"Ir": [2.72, 2.72, 2.72, 2.72, 2.72, 2.72, 2.72, 2.72, 2.72, 2.72, 2.72, 2.72]}, "next_atom_beyond_those_A": 3.84, "Voronoi_volume_A3": 14.2}, "nearest_atom_to_that_site_now_A": 2.56, "Mg_to_that_A": 2.56, "over_the_lowest_form_eV": {"r²SCAN": 0.13}}], "lowest_form_over_the_lowest_state_of_Mg_here_eV": {"r²SCAN": 1.59, "PBEsol": 1.84, "RPBE": 1.51}, "main_hops": [{"hop": 1, "between_forms": ["D", "D"], "atoms_that_move_A": [["Mg", 2.4]], "Mg_at_the_top": {"neighbours_A": {"Ir": [2.48, 2.48, 2.48, 2.48]}, "next_atom_beyond_those_A": 2.98, "Voronoi_volume_A3": 17.9, "Bader_charge_e": 1.63}, "top_over_its_two_ends_eV": {"r²SCAN": [0.8, 0.8]}, "top_over_the_lowest_form_eV": {"r²SCAN": 0.93}}, {"hop": 2, "between_forms": ["D", "C"], "atoms_that_move_A": [["Ir", 2.63]], "Ir_at_the_top": {"neighbours_A": {"Ir": [2.47, 2.48, 2.49, 2.51, 2.85, 2.92, 2.94, 2.97]}, "next_atom_beyond_those_A": 3.45, "Voronoi_volume_A3": 17.7, "Bader_charge_e": 0.06}, "top_over_its_two_ends_eV": {"r²SCAN": [2.53, 2.53]}, "top_over_the_lowest_form_eV": {"r²SCAN": 2.66}}], "lowest_route_in_any_direction": {"hops_in_a_repeat": 7, "repeat_A": 2.72, "highest_hop": 2, "migration_barrier_eV": {"r²SCAN": 2.66, "PBEsol": 2.75, "RPBE": 2.46}}}, {"defect": "Mg as an interstitial, or on a site beside an interstitial Ir atom", "not_calculated": "The learned potential put this defect's forms, and any routes that it found, over 1 eV above another's."}], "at_the_boundary": [{"defect": "Mg on a site", "searched": {"PET-MAD": {"starts": 24, "forms": 8}, "r²SCAN": {"forms": 4}}, "forms": [{"form": "A", "Mg": {"height_A": 1.82, "neighbours_A": {"Ir": [2.68, 2.69, 2.7, 2.73, 2.76, 2.78, 2.79, 2.8, 2.82, 2.83, 2.91, 3.12]}, "next_atom_beyond_those_A": 3.55, "Voronoi_volume_A3": 15.7, "from_the_nearest_Ir_site_A": 0.14, "Bader_charge_e": 1.65}, "over_the_lowest_form_eV": {"r²SCAN": 0.0}}, {"form": "B", "Mg": {"height_A": 3.44, "neighbours_A": {"Ir": [2.72, 2.72, 2.73, 2.73, 2.73, 2.74, 2.74, 2.75, 2.77, 2.78, 2.78, 2.8]}, "next_atom_beyond_those_A": 3.65, "Voronoi_volume_A3": 14.7, "from_the_nearest_Ir_site_A": 0.04, "Bader_charge_e": 1.64}, "over_the_lowest_form_eV": {"r²SCAN": 0.02}}], "lowest_form_over_the_lowest_state_of_Mg_here_eV": {"r²SCAN": 0.0, "PBEsol": 0.0, "RPBE": 0.0}}, {"defect": "Mg in place of Ir, with one Ir vacancy", "searched": {"PET-MAD": {"starts": 289, "forms": 281, "paths": 856}, "r²SCAN": {"forms": 25, "paths": 21, "further_tops_looked_at": 28}}, "forms": [{"form": "A", "Mg": {"height_A": 0.28, "neighbours_A": {"Ir": [2.74, 2.75, 2.77, 2.81, 2.81, 2.84, 2.85, 2.88, 3.03, 3.24, 3.25, 3.36]}, "next_atom_beyond_those_A": 3.77, "Voronoi_volume_A3": 18.5, "from_the_nearest_Ir_site_A": 0.81, "Bader_charge_e": 1.65}, "emptiest_Ir_site_before_it_was_emptied": {"height_A": 0.54, "neighbours_A": {"Ir": [2.52, 2.55, 2.58, 2.6, 2.63, 2.64, 2.66, 2.68, 2.73]}, "next_atom_beyond_those_A": 3.5, "Voronoi_volume_A3": 14.7}, "nearest_atom_to_that_site_now_A": 1.76, "Mg_to_that_A": 1.76, "over_the_lowest_form_eV": {"r²SCAN": 0.0}}, {"form": "B", "Mg": {"height_A": 0.39, "neighbours_A": {"Ir": [2.52, 2.61, 2.61, 2.78, 2.86, 2.88, 3.02, 3.18]}, "next_atom_beyond_those_A": 3.26, "Voronoi_volume_A3": 18.8, "from_the_nearest_Ir_site_A": 0.62, "Bader_charge_e": 1.64}, "emptiest_Ir_site_before_it_was_emptied": {"height_A": 1.4, "neighbours_A": {"Ir": [2.58, 2.66, 2.66, 2.69, 2.72, 2.72, 2.75, 2.77, 2.77, 2.79, 2.95]}, "next_atom_beyond_those_A": 3.64, "Voronoi_volume_A3": 15.2}, "nearest_atom_to_that_site_now_A": 2.18, "Mg_to_that_A": 2.18, "over_the_lowest_form_eV": {"r²SCAN": 0.73}}, {"form": "C", "Mg": {"height_A": 1.87, "neighbours_A": {"Ir": [2.66, 2.68, 2.74, 2.75, 2.76, 2.76, 2.79, 2.81, 2.85, 3.0, 3.2]}, "next_atom_beyond_those_A": 3.48, "Voronoi_volume_A3": 17.3, "from_the_nearest_Ir_site_A": 0.15, "Bader_charge_e": 1.64}, "emptiest_Ir_site_before_it_was_emptied": {"height_A": 2.47, "neighbours_A": {"Ir": [2.63, 2.64, 2.69, 2.69, 2.7, 2.71, 2.72, 2.72, 2.72, 2.72, 2.73]}, "next_atom_beyond_those_A": 3.58, "Voronoi_volume_A3": 14.7}, "nearest_atom_to_that_site_now_A": 2.54, "Mg_to_that_A": 2.61, "over_the_lowest_form_eV": {"r²SCAN": 0.76}}, {"form": "D", "Mg": {"height_A": 0.71, "neighbours_A": {"Ir": [2.54, 2.59, 2.63, 2.67, 2.73, 2.76, 2.95, 2.96, 3.0, 3.03, 3.15]}, "next_atom_beyond_those_A": 3.4, "Voronoi_volume_A3": 16.4, "from_the_nearest_Ir_site_A": 0.27, "Bader_charge_e": 1.64}, "emptiest_Ir_site_before_it_was_emptied": {"height_A": 0.54, "neighbours_A": {"Ir": [2.52, 2.55, 2.58, 2.6, 2.63, 2.64, 2.66, 2.68, 2.73]}, "next_atom_beyond_those_A": 3.5, "Voronoi_volume_A3": 14.7}, "nearest_atom_to_that_site_now_A": 1.6, "Mg_to_that_A": 4.09, "host_atoms_well_off_their_sites": 1, "over_the_lowest_form_eV": {"r²SCAN": 0.89}}, {"form": "E", "Mg": {"height_A": 1.25, "neighbours_A": {"Ir": [2.63, 2.63, 2.64, 2.77, 2.8, 2.81, 2.83, 2.97, 3.0, 3.07, 3.21]}, "next_atom_beyond_those_A": 3.69, "Voronoi_volume_A3": 17.6, "from_the_nearest_Ir_site_A": 0.29, "Bader_charge_e": 1.63}, "emptiest_Ir_site_before_it_was_emptied": {"height_A": 0.89, "neighbours_A": {"Ir": [2.52, 2.55, 2.64, 2.64, 2.64, 2.72, 2.79, 2.8, 2.93, 2.95]}, "next_atom_beyond_those_A": 3.29, "Voronoi_volume_A3": 15.6}, "nearest_atom_to_that_site_now_A": 2.38, "Mg_to_that_A": 2.47, "over_the_lowest_form_eV": {"r²SCAN": 0.92}}, {"form": "F", "Mg": {"height_A": 0.79, "neighbours_A": {"Ir": [2.55, 2.57, 2.7, 2.71, 2.73, 2.8, 2.87, 2.98, 3.02, 3.18]}, "next_atom_beyond_those_A": 3.42, "Voronoi_volume_A3": 17.8, "from_the_nearest_Ir_site_A": 0.11, "Bader_charge_e": 1.63}, "emptiest_Ir_site_before_it_was_emptied": {"height_A": 1.4, "neighbours_A": {"Ir": [2.58, 2.66, 2.66, 2.69, 2.72, 2.72, 2.75, 2.77, 2.77, 2.79, 2.95]}, "next_atom_beyond_those_A": 3.64, "Voronoi_volume_A3": 15.2}, "nearest_atom_to_that_site_now_A": 2.45, "Mg_to_that_A": 2.7, "over_the_lowest_form_eV": {"r²SCAN": 1.0}}, {"form": "G", "Mg": {"height_A": 2.25, "neighbours_A": {"Ir": [2.6, 2.61, 2.69, 2.69, 2.75, 2.76, 2.82, 2.98, 3.03, 3.11]}, "next_atom_beyond_those_A": 3.32, "Voronoi_volume_A3": 17.7, "from_the_nearest_Ir_site_A": 0.41, "Bader_charge_e": 1.64}, "emptiest_Ir_site_before_it_was_emptied": {"height_A": 1.96, "neighbours_A": {"Ir": [2.66, 2.68, 2.69, 2.7, 2.7, 2.71, 2.72, 2.72, 2.73, 2.77, 2.93]}, "next_atom_beyond_those_A": 3.29, "Voronoi_volume_A3": 15.1}, "nearest_atom_to_that_site_now_A": 2.34, "Mg_to_that_A": 2.34, "over_the_lowest_form_eV": {"r²SCAN": 1.01}}, {"form": "H", "Mg": {"height_A": 1.81, "neighbours_A": {"Ir": [2.66, 2.73, 2.74, 2.74, 2.8, 2.8, 2.8, 2.82, 2.85, 2.86, 3.11]}, "next_atom_beyond_those_A": 3.5, "Voronoi_volume_A3": 17.0, "from_the_nearest_Ir_site_A": 0.17, "Bader_charge_e": 1.64}, "emptiest_Ir_site_before_it_was_emptied": {"height_A": 1.4, "neighbours_A": {"Ir": [2.58, 2.66, 2.66, 2.69, 2.72, 2.72, 2.75, 2.77, 2.77, 2.79, 2.95]}, "next_atom_beyond_those_A": 3.64, "Voronoi_volume_A3": 15.2}, "nearest_atom_to_that_site_now_A": 2.46, "Mg_to_that_A": 2.67, "over_the_lowest_form_eV": {"r²SCAN": 1.1}}], "lowest_form_over_the_lowest_state_of_Mg_here_eV": {"r²SCAN": 0.67, "PBEsol": 0.7, "RPBE": 0.57}, "main_hops": [{"hop": 1, "between_forms": ["C", "G"], "atoms_that_move_A": [["Mg", 2.23]], "Mg_at_the_top": {"height_A": 1.86, "neighbours_A": {"Ir": [2.49, 2.58, 2.69, 2.72, 2.76, 2.82]}, "next_atom_beyond_those_A": 3.12, "Voronoi_volume_A3": 19.0, "Bader_charge_e": 1.63}, "top_over_its_two_ends_eV": {"r²SCAN": [0.4, 0.15]}, "top_over_the_lowest_form_eV": {"r²SCAN": 1.16}}, {"hop": 2, "between_forms": ["E", "F"], "atoms_that_move_A": [["Mg", 2.45]], "Mg_at_the_top": {"height_A": 0.81, "neighbours_A": {"Ir": [2.44, 2.53, 2.58, 2.67, 2.94]}, "next_atom_beyond_those_A": 3.15, "Voronoi_volume_A3": 19.2, "Bader_charge_e": 1.62}, "top_over_its_two_ends_eV": {"r²SCAN": [0.54, 0.46]}, "top_over_the_lowest_form_eV": {"r²SCAN": 1.46}}, {"hop": 3, "between_forms": ["one that isn't listed", "F"], "atoms_that_move_A": [["Ir", 2.58], ["Ir", 1.0]], "Ir_at_the_top": {"height_A": 1.13, "neighbours_A": {"Ir": [2.49, 2.5, 2.54, 2.6, 2.68, 2.93, 3.07, 3.11], "Mg": [2.63]}, "next_atom_beyond_those_A": 3.17, "Voronoi_volume_A3": 15.8, "Bader_charge_e": -0.18}, "top_over_the_lowest_form_eV": {"r²SCAN": 2.02}}, {"hop": 4, "between_forms": ["D", "B"], "atoms_that_move_A": [["Ir", 2.43], ["Ir", 0.97]], "Ir_at_the_top": {"height_A": 0.9, "neighbours_A": {"Ir": [2.5, 2.54, 2.59, 2.6, 2.84, 2.87, 2.96], "Mg": [2.72]}, "next_atom_beyond_those_A": 3.28, "Voronoi_volume_A3": 16.6, "Bader_charge_e": -0.16}, "top_over_its_two_ends_eV": {"r²SCAN": [1.17, 1.34]}, "top_over_the_lowest_form_eV": {"r²SCAN": 2.06}}, {"hop": 5, "between_forms": ["one that isn't listed", "one that isn't listed"], "atoms_that_move_A": [["Ir", 2.51]], "Ir_at_the_top": {"height_A": 1.57, "neighbours_A": {"Ir": [2.45, 2.57, 2.61, 2.73, 2.76, 3.02], "Mg": [2.85]}, "next_atom_beyond_those_A": 3.22, "Voronoi_volume_A3": 18.2, "Bader_charge_e": -0.06}, "top_over_the_lowest_form_eV": {"r²SCAN": 2.07}}, {"hop": 6, "between_forms": ["one that isn't listed", "one that isn't listed"], "atoms_that_move_A": [["Ir", 2.41]], "Ir_at_the_top": {"height_A": 0.64, "neighbours_A": {"Ir": [2.48, 2.53, 2.63, 2.7, 2.72, 2.75]}, "next_atom_beyond_those_A": 3.15, "Voronoi_volume_A3": 17.7, "Bader_charge_e": -0.01}, "top_over_the_lowest_form_eV": {"r²SCAN": 2.09}}, {"hop": 7, "between_forms": ["H", "C"], "atoms_that_move_A": [["Ir", 2.75]], "Ir_at_the_top": {"height_A": 1.52, "neighbours_A": {"Mg": [2.54], "Ir": [2.55, 2.6, 2.64, 2.65, 2.76]}, "next_atom_beyond_those_A": 3.06, "Voronoi_volume_A3": 18.2, "Bader_charge_e": -0.23}, "top_over_its_two_ends_eV": {"r²SCAN": [1.02, 1.36]}, "top_over_the_lowest_form_eV": {"r²SCAN": 2.12}}], "lowest_route_along_[-111]": {"hops_in_a_repeat": 16, "repeat_A": {"[-111]": 6.66, "[1-45]": 0.0}, "highest_hop": 4, "migration_barrier_eV": {"r²SCAN": 2.06, "PBEsol": 2.1, "RPBE": 1.91}}, "lowest_route_along_[1-45]": {"hops_in_a_repeat": 15, "repeat_A": {"[-111]": 2.22, "[1-45]": 4.15}, "highest_hop": 7, "migration_barrier_eV": {"r²SCAN": 2.12, "PBEsol": 2.31, "RPBE": 2.04}}}, {"defect": "Mg as an interstitial, or on a site beside an interstitial Ir atom", "not_calculated": "The learned potential put this defect's forms, and any routes that it found, over 1 eV above another's."}], "result": {"in the perfect crystal": {"carried_in_r²SCAN_by": "Mg in place of Ir, with one Ir vacancy", "activation_energy_eV": {"r²SCAN": 4.26, "PBEsol": 4.59, "RPBE": 3.97}}, "along [-111]": {"carried_in_r²SCAN_by": "Mg in place of Ir, with one Ir vacancy", "activation_energy_eV": {"r²SCAN": 2.73, "PBEsol": 2.79, "RPBE": 2.47}}, "along [1-45]": {"carried_in_r²SCAN_by": "Mg in place of Ir, with one Ir vacancy", "activation_energy_eV": {"r²SCAN": 2.79, "PBEsol": 3.0, "RPBE": 2.6}}, "segregation_energy_eV_negative_if_bound": {"r²SCAN": -0.17, "PBEsol": -0.19, "RPBE": -0.19}, "easiest_top_over_the_lowest_state_in_the_perfect_crystal_eV": {"r²SCAN": 2.56, "PBEsol": 2.6, "RPBE": 2.28}, "easiest_direction_less_the_perfect_crystal_eV": {"r²SCAN": -1.52, "PBEsol": -1.8, "RPBE": -1.49}, "agreement": "The methods agree on the sign. In r²SCAN, PBEsol and RPBE the activation energy is lower along the boundary. They span 0.31 eV, or 17% of the largest.", "with_the_segregation_energy_counted": {"about": "That difference plus the segregation energy is the change in the activation energy of the flux of Mg, while it's dilute and in equilibrium with the perfect crystal. A strongly bound one soon fills its sites, and then gains less.", "easiest_direction_less_the_perfect_crystal_eV": {"r²SCAN": -1.69, "PBEsol": -1.99, "RPBE": -1.69}, "agreement": "The methods agree on the sign. In r²SCAN, PBEsol and RPBE that flux has a lower activation energy along the boundary. They span 0.30 eV, or 15% of the largest."}, "log10_rates": {"about": "The common logarithm of (kT/h) exp(−E/kT), per second, with that activation energy as E. The prefactor is assumed, and entropies and correlation are left out, so it may be off by a few powers of ten.", "at_100_C": {"easiest direction": {"r²SCAN": -24.0, "PBEsol": -24.8, "RPBE": -20.5, "spread": 4.3}, "perfect crystal": {"r²SCAN": -44.6, "PBEsol": -49.1, "RPBE": -40.7, "spread": 8.4}}, "at_400_C": {"easiest direction": {"r²SCAN": -7.3, "PBEsol": -7.7, "RPBE": -5.3, "spread": 2.4}, "perfect crystal": {"r²SCAN": -18.7, "PBEsol": -21.2, "RPBE": -16.6, "spread": 4.6}}}}, "structures": {"of": "Mg in place of Ir, with one Ir vacancy, at the boundary, relaxed in r²SCAN", "cell_A": [[8.8796, -4.1531, 0.0], [2.2199, 8.3061, 0.0], [0.0, 0.0, 25.2326]], "boundary_at_z_A": 12.62, "symbols": "Ir Ir Ir Ir Ir Ir Ir Ir Ir Ir Ir Ir Ir Ir Ir Ir Ir Ir Ir Ir Ir Ir Ir Ir Ir Ir Ir Ir Ir Ir Ir Ir Ir Ir Ir Ir Ir Ir Ir Ir Ir Ir Ir Ir Ir Ir Ir Ir Ir Ir Ir Ir Ir Ir Ir Ir Ir Ir Ir Ir Ir Ir Ir Ir Ir Ir Ir Ir Ir Ir Ir Ir Ir Ir Ir Ir Ir Ir Ir Ir Ir Ir Ir Ir Ir Ir Ir Ir Ir Ir Ir Ir Ir Ir Ir Ir Ir Ir Ir Ir Ir Ir Ir Ir Ir Ir Ir Ir Ir Ir Ir Ir Ir Ir Ir Ir Ir Ir Ir Ir Ir Ir Ir Ir Ir Ir Ir Ir Ir Ir Ir Ir Ir Ir Ir Ir Ir Ir Ir Ir Ir Ir Mg", "lowest_form_A": [[1.6, 5.79, 0.54], [1.78, 3.28, 0.89], [-0.57, 4.53, 1.4], [-0.59, 1.93, 1.96], [0.52, 6.08, 23.27], [2.76, 4.53, 23.83], [-1.55, 3.28, 24.35], [0.5, 1.64, 24.7], [8.26, 5.79, 0.54], [8.44, 3.28, 0.89], [6.08, 4.53, 1.4], [6.07, 1.93, 1.96], [7.18, 6.08, 23.27], [9.41, 4.53, 23.83], [5.11, 3.28, 24.35], [7.15, 1.64, 24.7], [6.04, 9.94, 0.54], [6.22, 7.43, 0.89], [3.86, 8.68, 1.4], [3.85, 6.08, 1.96], [4.96, 10.23, 23.27], [7.19, 8.68, 23.83], [2.89, 7.43, 24.35], [4.93, 5.79, 24.7], [1.67, 7.57, 2.48], [1.66, 4.89, 2.98], [1.66, 2.22, 3.48], [-0.55, 3.71, 4.0], [3.89, 5.19, 4.52], [1.68, 6.67, 5.05], [1.68, 3.99, 5.56], [-0.56, 5.48, 6.04], [-0.54, 2.83, 6.59], [3.89, 4.31, 7.09], [1.67, 5.79, 7.59], [1.68, 3.13, 8.13], [-0.55, 4.6, 8.63], [-0.53, 1.94, 9.15], [1.7, 7.56, 9.65], [1.68, 4.91, 10.15], [1.72, 2.26, 10.68], [-0.53, 3.77, 11.22], [1.8, 6.66, 12.08], [0.63, 2.5, 13.15], [0.45, 5.02, 13.49], [2.77, 3.71, 14.1], [2.74, 6.35, 14.56], [0.58, 0.7, 15.05], [0.55, 3.4, 15.59], [0.52, 6.06, 16.08], [2.76, 4.61, 16.62], [-1.68, 3.1, 17.1], [0.54, 1.62, 17.64], [0.54, 4.31, 18.16], [2.77, 2.82, 18.65], [2.76, 5.48, 19.2], [-1.67, 3.99, 19.67], [0.55, 2.51, 20.18], [0.55, 5.19, 20.72], [2.77, 3.7, 21.22], [2.76, 6.37, 21.76], [0.55, 0.73, 22.25], [0.56, 3.41, 22.75], [8.33, 7.57, 2.48], [8.32, 4.89, 2.98], [8.32, 2.22, 3.48], [6.11, 3.71, 4.01], [10.55, 5.19, 4.51], [8.34, 6.67, 5.05], [8.33, 4.0, 5.56], [6.1, 5.49, 6.05], [6.12, 2.83, 6.6], [10.55, 4.32, 7.08], [8.33, 5.79, 7.59], [8.34, 3.11, 8.12], [6.1, 4.59, 8.65], [6.12, 1.94, 9.15], [8.36, 7.59, 9.65], [8.33, 4.89, 10.15], [8.38, 2.23, 10.68], [6.12, 3.75, 11.19], [10.42, 5.01, 11.74], [8.38, 6.66, 12.09], [7.28, 2.52, 13.14], [7.01, 5.05, 13.45], [9.44, 3.78, 14.0], [9.46, 6.37, 14.55], [7.18, 0.73, 15.05], [7.2, 3.44, 15.56], [7.19, 6.09, 16.05], [9.42, 4.59, 16.58], [4.98, 3.12, 17.11], [7.2, 1.64, 17.63], [7.2, 4.32, 18.15], [9.43, 2.82, 18.64], [9.42, 5.48, 19.18], [4.99, 3.99, 19.68], [7.21, 2.51, 20.18], [7.2, 5.19, 20.72], [9.43, 3.71, 21.23], [9.42, 6.37, 21.75], [7.2, 0.73, 22.25], [7.22, 3.41, 22.75], [6.11, 11.72, 2.48], [6.1, 9.04, 2.98], [6.1, 6.38, 3.48], [3.89, 7.86, 4.01], [8.33, 9.35, 4.51], [6.12, 10.82, 5.06], [6.12, 8.16, 5.58], [3.88, 9.64, 6.05], [3.9, 6.98, 6.59], [8.34, 8.47, 7.08], [6.11, 9.95, 7.6], [6.12, 7.27, 8.13], [3.89, 8.76, 8.64], [3.92, 6.09, 9.18], [6.11, 11.76, 9.72], [6.1, 9.05, 10.18], [6.16, 6.36, 10.64], [3.93, 7.92, 11.22], [8.18, 9.16, 11.77], [6.14, 10.83, 12.15], [4.81, 8.93, 13.34], [7.18, 7.9, 14.01], [7.24, 10.53, 14.57], [4.97, 4.92, 15.08], [4.98, 7.55, 15.52], [5.0, 10.23, 16.09], [7.19, 8.74, 16.58], [2.76, 7.26, 17.11], [4.97, 5.79, 17.65], [4.98, 8.46, 18.13], [7.21, 6.98, 18.64], [7.2, 9.64, 19.17], [2.77, 8.14, 19.68], [4.99, 6.66, 20.19], [4.99, 9.33, 20.7], [7.21, 7.86, 21.22], [7.2, 10.52, 21.75], [4.98, 4.88, 22.25], [5.0, 7.56, 22.75], [4.21, 5.35, 12.33]], "top_of_the_easiest_route_A": [[1.6, 5.79, 0.54], [1.78, 3.28, 0.89], [-0.57, 4.53, 1.4], [-0.59, 1.93, 1.96], [0.52, 6.08, 23.27], [2.76, 4.53, 23.83], [-1.55, 3.28, 24.35], [0.5, 1.64, 24.7], [8.26, 5.79, 0.54], [8.44, 3.28, 0.89], [6.08, 4.53, 1.4], [6.07, 1.93, 1.96], [7.18, 6.08, 23.27], [9.41, 4.53, 23.83], [5.11, 3.28, 24.35], [7.15, 1.64, 24.7], [6.04, 9.94, 0.54], [6.22, 7.43, 0.89], [3.86, 8.68, 1.4], [3.85, 6.08, 1.96], [4.96, 10.23, 23.27], [7.19, 8.68, 23.83], [2.89, 7.43, 24.35], [4.93, 5.79, 24.7], [1.67, 7.57, 2.48], [1.67, 4.89, 2.99], [1.67, 2.23, 3.48], [-0.54, 3.72, 4.01], [3.9, 5.2, 4.52], [1.68, 6.68, 5.05], [1.69, 4.02, 5.59], [-0.54, 5.49, 6.05], [-0.52, 2.84, 6.6], [3.92, 4.34, 7.1], [1.7, 5.82, 7.59], [1.71, 3.15, 8.17], [-0.55, 4.62, 8.64], [-0.49, 1.96, 9.17], [1.7, 7.62, 9.62], [1.66, 4.99, 10.12], [1.76, 2.32, 10.79], [-0.43, 3.76, 11.28], [1.68, 6.96, 12.07], [-0.07, 1.33, 12.53], [0.46, 5.15, 13.51], [2.01, 3.19, 13.52], [2.77, 6.28, 14.49], [0.52, 0.7, 15.05], [0.47, 3.41, 15.6], [0.54, 6.04, 16.09], [2.74, 4.56, 16.58], [-1.73, 3.08, 17.1], [0.52, 1.62, 17.63], [0.52, 4.28, 18.14], [2.75, 2.8, 18.62], [2.75, 5.47, 19.16], [-1.69, 3.98, 19.68], [0.54, 2.5, 20.18], [0.54, 5.17, 20.7], [2.76, 3.69, 21.22], [2.75, 6.36, 21.73], [0.54, 0.72, 22.25], [0.55, 3.4, 22.75], [8.34, 7.57, 2.48], [8.32, 4.89, 2.98], [8.33, 2.22, 3.48], [6.12, 3.72, 4.0], [10.56, 5.2, 4.51], [8.35, 6.68, 5.05], [8.35, 4.01, 5.56], [6.12, 5.5, 6.04], [6.13, 2.84, 6.6], [10.57, 4.34, 7.07], [8.35, 5.8, 7.58], [8.35, 3.14, 8.12], [6.13, 4.62, 8.65], [6.14, 1.96, 9.18], [8.4, 7.57, 9.64], [8.37, 4.92, 10.12], [8.39, 2.28, 10.68], [6.14, 3.82, 11.22], [8.58, 6.59, 12.08], [7.23, 2.53, 13.14], [7.13, 5.03, 13.51], [9.4, 3.69, 14.11], [9.43, 6.33, 14.56], [7.18, 0.71, 15.04], [7.18, 3.39, 15.59], [7.17, 6.06, 16.08], [9.41, 4.58, 16.62], [4.94, 3.09, 17.09], [7.18, 1.61, 17.64], [7.18, 4.29, 18.15], [9.42, 2.8, 18.64], [9.4, 5.47, 19.19], [4.97, 3.98, 19.67], [7.2, 2.5, 20.17], [7.2, 5.18, 20.72], [9.42, 3.7, 21.23], [9.41, 6.36, 21.76], [7.2, 0.73, 22.25], [7.21, 3.4, 22.75], [6.11, 11.72, 2.48], [6.11, 9.05, 2.98], [6.11, 6.38, 3.48], [3.9, 7.87, 4.01], [8.34, 9.36, 4.52], [6.12, 10.84, 5.06], [6.13, 8.17, 5.57], [3.9, 9.66, 6.05], [3.92, 7.0, 6.59], [8.35, 8.49, 7.08], [6.12, 9.96, 7.59], [6.15, 7.29, 8.14], [3.92, 8.79, 8.65], [3.93, 6.12, 9.18], [6.15, 11.78, 9.7], [6.16, 9.07, 10.15], [6.19, 6.4, 10.69], [3.92, 7.97, 11.21], [8.28, 9.1, 11.74], [6.28, 10.74, 12.12], [5.09, 6.55, 13.08], [4.86, 9.03, 13.44], [7.24, 7.87, 13.98], [7.22, 10.51, 14.57], [4.94, 4.84, 15.05], [4.97, 7.53, 15.55], [4.94, 10.26, 15.97], [7.17, 8.74, 16.58], [2.76, 7.24, 17.08], [4.97, 5.77, 17.63], [4.96, 8.45, 18.12], [7.19, 6.96, 18.65], [7.18, 9.62, 19.18], [2.76, 8.13, 19.66], [4.98, 6.66, 20.17], [4.97, 9.33, 20.71], [7.2, 7.86, 21.23], [7.19, 10.52, 21.75], [4.97, 4.88, 22.25], [4.99, 7.56, 22.74], [3.44, 4.95, 12.02]]}, "run_times": ["search for forms and paths on the learned potential PET-MAD, 14 runs (107 to 144 atoms): 2 to 2,163 s each on 8 vCPUs (AMD EPYC, Intel Xeon).", "search for forms and paths on the learned potential PET-MAD, 2 runs (143 to 145 atoms): 3,198 to 5,575 s each on 16 vCPUs (AMD EPYC).", "force constants on the learned potential PET-MAD, from which DFT's optimiser starts, 16 runs (143 to 144 atoms): 51 to 246 s each on 8 vCPUs (AMD EPYC, Intel Xeon).", "r²SCAN relaxations of forms, paths and saddles in the DFT code, 20 runs (143 to 144 atoms): 24 to 183 s each on one H100.", "r²SCAN single point, with a search for lower electronic states, in the DFT code, 24 runs (107 to 144 atoms): 41 to 68 s each on one H100.", "PBEsol stresses of the perfect crystal, for its lattice, in the DFT code (1 atoms): 5 s on 16 vCPUs (AMD EPYC).", "PBEsol single point, with a search for lower electronic states, in the DFT code, 7 runs (143 to 144 atoms): 22 to 30 s each on one H100.", "RPBE stresses of the perfect crystal, for its lattice, in the DFT code (1 atoms): 5 s on 16 vCPUs (AMD EPYC).", "RPBE single point, with a search for lower electronic states, in the DFT code, 7 runs (143 to 144 atoms): 23 to 26 s each on one H100.", "r²SCAN single point, with a search for lower electronic states, in the DFT code, 2 runs (108 to 144 atoms): 49 to 57 s each on one H200.", "PBEsol single point, with a search for lower electronic states, in the DFT code (144 atoms): 24 s on one H200.", "RPBE single point, with a search for lower electronic states, in the DFT code (144 atoms): 25 s on one H200.", "r²SCAN relaxations of forms, paths and saddles in the DFT code, 6 runs (107 to 108 atoms): 341 to 806 s each on 8 vCPUs (AMD EPYC, AMD EPYC 9755, Intel Xeon).", "PBEsol single point, with a search for lower electronic states, in the DFT code, 5 runs (107 to 108 atoms): 218 to 272 s each on 8 vCPUs (AMD EPYC, AMD EPYC 9755).", "RPBE single point, with a search for lower electronic states, in the DFT code, 5 runs (107 to 108 atoms): 241 to 415 s each on 8 vCPUs (AMD EPYC, AMD EPYC 9755)."]}